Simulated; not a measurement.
{"formula": "CoAsTe", "space_group": "Pmn2_1", "property": "optical response and colour of a metal", "method": {"name": "r²SCAN", "program": "dft", "known_error": "In our tests on 21 metals, its reflectance near 633 nm missed the measured one by 4 percentage points in the median, but by 19 to 28 in copper, TiN and AuAl₂, and in an earlier test by 38 in VN."}, "notes": ["The spectrum is that of independent particles, without local fields or spin–orbit coupling. The free electrons' damping isn't calculated, but taken as 0.1 eV. The transitions between bands are smeared by 0.1 eV, and their lifetimes, which would smooth peaks and dips, are left out.", "A reflectance is a flat surface's at normal incidence, and the colour is that of its mirror reflection in daylight. They and ε are means over polarisations. The film is free-standing and has that mean ε, and the sunlight is AM1.5G. The sphere is far smaller than the wavelength, and a value for a range is a mean over photon energy.", "The lowest plasmon is taken as the first energy at which ε₁ rises through zero with an ε₂ under 2, or under 5 if that zero is sharp. The strongest peak of energy loss can lie far higher. Over 8 eV ε₁ often grazes zero, so the plasmon can be many eV wide, and another zero could have counted. Its energy hasn't been tested against measurement."], "caution": "The crystal's structure or ground state is in some doubt; see the notes after the results.", "values": {"unscreened_plasma_energy_of_free_electrons_eV": 1.68, "least_unscreened_plasma_energy_over_polarisations_eV": 1.41, "polarisation_of_plasmon_and_onset": "along a", "lowest_plasmon_eV": 20.0, "interband_onset_eV": 0.54, "reflectance_percent": {"450 nm": 54, "550 nm": 53, "633 nm": 52, "650 nm": 52}, "permittivity_at_633_nm": {"ε1": 20, "ε2": 23}, "interband_ε2": {"0.5 eV": 0.36, "0.75 eV": 0.67, "1 eV": 3.6, "1.25 eV": 14, "1.5 eV": 19, "2 eV": 23, "3 eV": 23, "5 eV": 9.8}, "colour_CIELAB": {"L*": 78, "a*": 0, "b*": -1, "C*": 1}, "sunlight_absorbed_by_an_opaque_piece_percent": 49, "daylight_through_a_10_nm_film_percent": 16, "width_of_hyperbolic_range_eV": 0.02, "absorption_of_a_small_sphere_in_water_um2_per_um3": {"400 to 700 nm": 7.5, "700 to 1350 nm": 1.7}, "mean_interband_ε2_from_800_to_2500_nm": 7.6}, "structure": {"cell": {"a": 3.726, "b": 4.959, "c": 5.983}, "sites": [["Co", "2a", 0, 0.232, 0], ["As", "2a", 0, 0.0276, 0.36], ["Te", "2a", 0, 0.4602, 0.6264]], "relaxed_in": "r²SCAN", "starting_structure": "a calculated one from the Alexandria database"}, "ground_state": {"method": "r²SCAN", "program": "dft", "energy_above_hull_meV_per_atom": 15, "magnetic_order": "none"}, "notes_on_the_results": {"notes": ["The free electrons' plasma energy is 1.68 eV (2.0 along a, 1.4 along b and 1.6 along c). The plasmon is given for light polarised along a, where the crystal conducts best. That polarisation's ε₁ first rises through zero at 0.40 eV, but with an ε₂ of 6.0 that is too damped to count as a plasmon. The lowest zero that is sharp, or has little loss, is the plasmon at 20.00 eV.", "Up to 8 eV, the mean ε₂ of the transitions between bands has a local peak of 26 at 2.6 eV. For light polarised along a, the ε₂ of the transitions between bands first reaches 1 at 0.54 eV. A clear window, in which it stays under 1 just above the plasmon, is looked for only where the plasmon lies under 5 eV.", "At 633 nm, depending on the polarisation, it reflects 54% along a, 48% along b and 53% along c, a contrast of 5 points by the unrounded values.", "The absorption of a small sphere of it in water has no strong, clear peak between 0.5 and 5 eV, but rises to 55 μm² per μm³ by 5 eV. The sphere's plasmon needs ε₁ near −3.5 and a small ε₂.", "From 5.98 eV to 6.70 eV, ε₁ is negative for one polarisation and positive for another, and that is the widest of several such stretches. But to count as hyperbolic it has to be larger in size than ε₂ in both, and no such range is 0.05 eV wide. Within that stretch it comes nearest at 6.48 eV, where ε is 0.55 + 5.6i along a, −3.5 + 4.9i along b and −0.48 + 3.9i along c.", "The remaining notes are on the crystal's structure and ground state.", "Another structure of this formula, one built by analogy with a form of CoAsSe, in space group Pbca, lies 15 meV per atom below the crystal."]}, "run_times": {"this_property": ["r²SCAN single point with independent-particle optics (6 atoms, 480 k-points, 240-point k-mesh for the optics, 93 bands, k·p interpolation between the k-points): 2.0 min on 4 vCPUs (Intel Xeon)."]}}